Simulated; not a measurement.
{"formula": "Sr8Rh3RuO16", "space_group": "I-4", "property": "magnetic ground state among collinear orders", "method": {"name": "r²SCAN", "program": "dft", "known_error": "On oxides and halides that come out as metals without a U in our tests, it told rightly whether a magnet has a net moment or is an antiferromagnet in 25 of 44, and gave moments to 32 of 38 that have no magnetic order. Its competing phases and elements may have used any of our builds. Put on one zero, their energies agreed within 0.13 meV per atom in nine of ten, but about one magnetic run in fifty ended in another state."}, "notes": ["The moments are spins alone, and a site's is that within a sphere whose radius is about 0.4 of its atom's shortest bond. That holds only a third to three quarters of a 4d or 5d ion's spin.", "A label such as Rh1 counts that element's sites, in the structure's order.", "Without a U, r²SCAN can turn an insulating oxide or halide with moments into a metal.", "The ground state leaves out spin–orbit coupling, which is strong on Rh and Ru, and can change or remove the moments, and with them the order and any gap.", "r²SCAN can give a metal moments that are too large, or that the real one lacks, and can choose the wrong order."], "caution": "Some of these results are doubtful; see the notes after them.", "values": {"magnetic_order": "ferromagnetic", "kind_of_order_is_decided_in_this_method": false, "net_moment_μB_per_formula_unit": 4.84, "magnetisation_T": 0.15, "site_moments_μB": {"Rh1": 0.5, "Rh2": 0.5, "Rh3": 0.19, "Ru": 1.39, "O4": 0.06, "O5": 0.15, "O6": 0.13}, "spin_polarisation_at_fermi_level_percent": -56, "list_of_orders": [{"order": "parallel spins", "energy_meV_per_magnetic_atom": 0}, {"order": "spins opposed in none of the Rh1–Rh2 pairs at 3.86 Å, half of the Rh1–Ru pairs at 7.00 Å and half of the Rh2–Ru pairs at 7.00 Å", "energy_meV_per_magnetic_atom": 0.1}, {"order": "spins opposed in none of the Rh1–Rh2 pairs at 3.86 Å, all of the Rh1–Ru pairs at 7.00 Å and all of the Rh2–Ru pairs at 7.00 Å", "energy_meV_per_magnetic_atom": 0.2}]}, "structure": {"cell": {"a": 5.458, "c": 25.783}, "sites": [["Sr", "4e", 0, 0, 0.1755], ["Sr", "4e", 0, 0, 0.3245], ["Sr", "4f", 0, 0.5, 0.074], ["Sr", "4f", 0, 0.5, 0.5734], ["Rh", "2a", 0, 0, 0], ["Rh", "2b", 0, 0, 0.5], ["Rh", "2c", 0, 0.5, 0.25], ["Ru", "2d", 0, 0.5, 0.75], ["O", "4e", 0, 0, 0.08], ["O", "4e", 0, 0, 0.42], ["O", "4f", 0, 0.5, 0.1693], ["O", "4f", 0, 0.5, 0.6714], ["O", "8g", 0.2037, 0.2124, 0.75], ["O", "8g", 0.2019, 0.2981, 0]], "relaxed_in": "r²SCAN", "starting_structure": "a calculated one from the Materials Project"}, "ground_state": {"method": "r²SCAN", "program": "dft", "energy_above_hull_meV_per_atom": 0}, "notes_on_the_results": {"notes": ["By their coarse meshes of k-points, the list's energies can be several meV off.", "The polarisation is averaged over about 0.1 eV, and is negative since it favours the minority spin.", "The magnetic order is undecided, since the lowest states are too close to rank with confidence. One of them has a net moment of 1.0 μB per formula unit, and the values are for another. The pairs that O bridges at over 140° are Rh–O–Rh at 3.86 Å (158°); and Rh–O–Ru at 3.86 Å (161°).", "This is the lowest state found from 26 collinear starts. The list's distances and energies, per magnetic atom, are from rougher runs with fewer k-points, on the structure relaxed from parallel spins. The list leaves out further states, from +15.1 up. The atoms that count as magnetic here are 2/3 of the Rh and all of the Ru.", "The majority spin has a gap of 0.83 eV, with the Fermi level within 0.05 eV of its lower edge."]}}